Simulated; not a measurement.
{"formula": "MgCoF5", "space_group": "C2/c", "property": "band gap and magnetic moments under pressure", "method": {"name": "r²SCAN+U (U = 2.3 eV on Co), from cells of slightly less and more volume with the shape and atoms relaxed, at 0 K", "program": "dft", "known_error": "In our tests of r²SCAN on nine mostly stiff crystals without moments, the gap's dE/d ln V was on average 1.0 eV from the measured one and its dE/dP 7 meV per GPa, though a soft crystal's error per GPa can be many times that, and those tests say nothing of a magnet's slopes."}, "notes": ["The remaining notes are on the crystal's structure and ground state.", "In our tests on five chlorides and bromides, the gap in r²SCAN with a U was up to 1.5 eV too narrow. We have tested no fluoride, whose gap may be several eV too narrow.", "r²SCAN+U can choose the wrong magnetic order, or give one to a crystal that really has none."], "caution": "Some of these results are doubtful; see the notes after them.", "structure": {"cell": {"a": 8.385, "b": 6.11, "c": 7.275, "beta": 116.06}, "sites": [["Mg", "4e", 0, 0.4682, 0.25], ["Co", "4a", 0, 0, 0], ["F", "4e", 0, 0.1259, 0.25], ["F", "8f", 0.0223, 0.3072, 0.955], ["F", "8f", 0.2413, 0.0366, 0.6326]], "relaxed_in": "r²SCAN+U (U = 2.3 eV on Co)", "starting_structure": "a calculated one from the Materials Project"}, "values": {"gap_slope_with_pressure_meV_per_GPa": null, "gap_slope_with_log_volume_eV": null, "least_direct_gap_slope_with_log_volume_eV": null, "log_moment_slope_with_log_volume": null, "hydrostatic_bulk_modulus_GPa": null}, "ground_state": {"method": "r²SCAN+U", "program": "dft", "energy_above_hull_meV_per_atom": 37, "band_gap_eV": 2.54, "magnetic_order": "antiferromagnetic"}, "notes_on_the_results": {"notes": ["Under pressure the cell has a strain that costs next to nothing, so no slope is given.", "Its elastic constants didn't settle whether the structure is mechanically stable, and these results are for it with its symmetry kept."]}, "run_times": {"this_property": ["r²SCAN+U relaxation in a fixed cell, 7 runs (28 atoms, 120 k-points, spin-polarised): from 1.9 min (4 steps) to 2.7 min (6 steps) on 16 vCPUs (AMD EPYC), summing to 16 min."]}}